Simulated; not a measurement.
{"formula": "Cs2AgNbO4", "space_group": "I-4", "property": "refractive index and optical absorption", "method": {"name": "r²SCAN by independent particles, moved to HSE06's gap, without excitons, local fields, phonons or spin–orbit coupling", "program": "dft", "known_error": "In our tests on 54 crystals with direct gaps over 1.2 eV, it missed the refractive index measured below the gap by 3% on average, while Abbe numbers were about a quarter too high, and absorption near the edge was often only half the measured."}, "notes": ["The onsets share the error of HSE06's gap. In our tests on 25 oxides of early transition metals to which it gave 2 to 4 eV, HSE06 missed the measured gap, mostly an edge of absorption, by 0.4 eV on average, and was usually too wide.", "Coordinates of k are in the reciprocal axes of the conventional cell.", "The remaining notes are on the crystal's structure and ground state.", "r²SCAN puts Cu's and Ag's filled d levels too high, so such a compound's gap is typically 0.8 to 1.5 eV too narrow, and can close."], "caution": "Some of these results are doubtful; see the notes after them.", "structure": {"cell": {"a": 6.564, "c": 7.946}, "sites": [["Cs", "2a", 0, 0, 0], ["Cs", "2c", 0, 0.5, 0.25], ["Ag", "2b", 0, 0, 0.5], ["Nb", "2d", 0, 0.5, 0.75], ["O", "8g", 0.1222, 0.302, 0.6172]], "relaxed_in": "r²SCAN", "starting_structure": "a calculated one from the Alexandria database"}, "values": {"refractive_index_at_long_wavelengths": 1.83, "electronic_permittivity": 3.36, "refractive_index_at_589_nm": 1.87, "refractive_index_at_589_nm_by_polarisation": {"across c": 1.87, "along c": 1.86}, "birefringence_at_long_wavelengths": 0.016, "birefringence_at_589_nm": 0.018, "abbe_number": 36, "onset_of_direct_absorption_at_1_per_μm_eV": 4.79, "onset_above_band_gap_eV": 0.79, "onset_of_direct_absorption_at_10_per_μm_eV": 5.81, "direct_absorption_at_589_nm_per_μm": 0, "efficiency_of_an_ideal_solar_cell_0.5_μm_thick_by_direct_absorption_percent": 0.0}, "ground_state": {"method": "r²SCAN", "program": "dft", "energy_above_hull_meV_per_atom": 58, "magnetic_order": "none"}, "notes_on_the_results": {"notes": ["Every transition is moved up by 1.17 eV, which makes the least direct gap 4.72 eV, as in HSE06. The band gap in HSE06 is 4.00 eV, and without phonons nothing is absorbed between the two.", "The transition across r²SCAN's least direct gap, at the zone-boundary point k = (0, 0, 1), is weak: its Kane energy 2|p|²/m is 0.24 eV, as a mean over polarisations (0.00 across c and 0.71 along c). The first transition at that point whose mean Kane energy is 1 eV or more lies 2.37 eV higher.", "Some polarisation reaches 1 per μm at 4.73 eV, and at 4.89 eV all of them do, a spread of 0.16 eV. By axis, it is first reached at 4.89 eV across c and 4.73 eV along c.", "Up to 12 eV, the mean ε₂, smoothed by 0.1 eV, has peaks of 0.61 at 5.3 eV, 4.6 at 8.6 eV and 3.5 at 10.1 eV.", "Spin–orbit coupling, which is left out, narrows the band gap by 0.06 eV, and may move the onsets by as much."]}, "run_times": {"this_property": ["HSE06 single point with band energies (8 atoms, 4×4×4 k-mesh, bands at 2 k-points): 27 s on 16 vCPUs (Intel Xeon).", "r²SCAN single point with independent-particle optics (8 atoms, 108 k-points, 75 bands, k·p interpolation between the k-points): 66 s on 4 vCPUs (Intel Xeon).", "r²SCAN single point with independent-particle optics (8 atoms, 108 k-points, 1 k-point for the optics, 23 empty bands): 27 s on 4 vCPUs (Intel Xeon).", "Together these used 13 vCPU-minutes."]}}